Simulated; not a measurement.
{"formula": "V6O5F19", "space_group": "P1", "property": "electric field gradients and quadrupole couplings", "method": {"name": "r²SCAN+U+rVV10 (U = 1 eV on V)", "program": "dft", "known_error": "In our tests on 74 crystals, none a known magnet or with a U, 83 quadrupole couplings lay typically 10% from the measured ones, but small ones can be far off, and in four salts with nearly degenerate d orbitals Fe's Mössbauer splittings were mostly 1.6 to 3 times too large."}, "notes": ["The gradients are for atoms at rest. Vzz is the tensor's principal value of largest size. A coupling is the size of eQVzz/h, for the isotope's tabulated quadrupole moment Q (Stone, IAEA, INDC(NDS)-0833, 2021). A site's number counts its element's sites in the structure's order.", "The gradients are those of the magnetic state, whose order, uneven filling of the orbitals or slight distortion can give a site a gradient or an asymmetry that the structure's symmetry forbids. Where it makes a site's atoms differ, the largest is given. An NQR line leaves out the hyperfine field of that order, which would split it.", "The remaining notes are on the crystal's structure and ground state.", "In our tests on five chlorides and bromides, the gap in r²SCAN with a U was up to 1.5 eV too narrow. We have tested no fluoride, whose gap may be several eV too narrow.", "r²SCAN+U+rVV10 can choose the wrong magnetic order, or give one to a crystal that really has none.", "A U can give moments to a compound with one d electron that really has none, as it does the metal SrVO₃, and VO₂, whose ions really pair."], "caution": "Some of these results are doubtful; see the notes after them.", "structure": {"cell": {"a": 5.505, "b": 5.507, "c": 12.14, "alpha": 76.87, "beta": 89.38, "gamma": 87.35}, "sites": [["V", "1a", 0, 0, 0], ["V", "1a", -0.0109, 0.2305, 0.3341], ["V", "1a", 0.4604, 0.7014, 0.3342], ["V", "1a", 0.4581, 0.0473, 0.6665], ["V", "1a", 0.5542, 0.5075, 1.0001], ["V", "1a", 0.958, 0.5478, 0.6666], ["O", "1a", 0.2624, 0.5007, 0.3343], ["O", "1a", 0.2659, 0.8465, 0.6666], ["O", "1a", 0.7529, 0.709, 1.0003], ["O", "1a", 0.764, 0.3486, 0.6668], ["O", "1a", 0.789, 0.2113, 0.9995], ["F", "1a", 0.0159, 0.9854, 0.8584], ["F", "1a", 0.0194, 0.6664, 0.524], ["F", "1a", 0.027, 0.3323, 0.1895], ["F", "1a", 0.2524, 0.9827, 0.3354], ["F", "1a", 0.251, 0.3307, 0.6648], ["F", "1a", 0.2731, 0.6784, 0.0008], ["F", "1a", 0.2622, 0.1664, 0], ["F", "1a", 0.5213, 0.4951, 0.8591], ["F", "1a", 0.5241, 0.1615, 0.524], ["F", "1a", 0.5144, 0.8299, 0.1923], ["F", "1a", 0.519, 0.6848, 0.4761], ["F", "1a", 0.5229, 0.3518, 0.1409], ["F", "1a", 0.5183, 0.0241, 0.8091], ["F", "1a", 0.7643, 0.0076, 0.3337], ["F", "1a", 0.7456, 0.4962, 0.3327], ["F", "1a", 0.7527, 0.8307, 0.6685], ["F", "1a", 1.0141, 0.8461, 0.1419], ["F", "1a", 1.0252, 0.5179, 0.809], ["F", "1a", 1.0226, 0.1916, 0.4788]], "relaxed_in": "r²SCAN+U+rVV10 (U = 1 eV on V)", "starting_structure": "a calculated one from the Materials Project"}, "values": {"sites": {"V1": {"Vzz_1e21_V_per_m2": -7.67, "asymmetry": 0.96, "Vzz_axis": "at 90° to its shortest bond (to O)", "isotope": "51V", "quadrupole_coupling_size_MHz": 9.65, "highest_NQR_line_MHz": 1.86}, "V2": {"Vzz_1e21_V_per_m2": 3.48, "asymmetry": 0.6, "Vzz_axis": "towards a neighbouring F", "isotope": "51V", "quadrupole_coupling_size_MHz": 4.38, "highest_NQR_line_MHz": 0.902}, "V3": {"Vzz_1e21_V_per_m2": 8.63, "asymmetry": 0.94, "Vzz_axis": "at 90° to its shortest bond (to O)", "isotope": "51V", "quadrupole_coupling_size_MHz": 10.8, "highest_NQR_line_MHz": 2.1}, "V4": {"Vzz_1e21_V_per_m2": 10.7, "asymmetry": 0.63, "Vzz_axis": "at 89° to its shortest bond (to O)", "isotope": "51V", "quadrupole_coupling_size_MHz": 13.5, "highest_NQR_line_MHz": 2.77}, "V5": {"Vzz_1e21_V_per_m2": -7.13, "asymmetry": 0.8, "Vzz_axis": "at 90° to its shortest bond (to O)", "isotope": "51V", "quadrupole_coupling_size_MHz": 8.96, "highest_NQR_line_MHz": 1.79}, "V6": {"Vzz_1e21_V_per_m2": 10.7, "asymmetry": 0.62, "Vzz_axis": "at 89° to its shortest bond (to O)", "isotope": "51V", "quadrupole_coupling_size_MHz": 13.5, "highest_NQR_line_MHz": 2.77}, "O1": {"Vzz_1e21_V_per_m2": -4.18, "asymmetry": 0.21, "isotope": "17O", "quadrupole_coupling_size_MHz": 2.58, "highest_NQR_line_MHz": 0.769}, "O2": {"Vzz_1e21_V_per_m2": 3.7, "asymmetry": 0.94, "isotope": "17O", "quadrupole_coupling_size_MHz": 2.29, "highest_NQR_line_MHz": 0.611}, "O3": {"Vzz_1e21_V_per_m2": -4.1, "asymmetry": 0.21, "isotope": "17O", "quadrupole_coupling_size_MHz": 2.54, "highest_NQR_line_MHz": 0.755}, "O4": {"Vzz_1e21_V_per_m2": 3.7, "asymmetry": 0.93, "isotope": "17O", "quadrupole_coupling_size_MHz": 2.29, "highest_NQR_line_MHz": 0.612}, "O5": {"Vzz_1e21_V_per_m2": -3.87, "asymmetry": 0.45, "isotope": "17O", "quadrupole_coupling_size_MHz": 2.4, "highest_NQR_line_MHz": 0.693}, "F1": {"Vzz_1e21_V_per_m2": 8.88, "asymmetry": 0.44}, "F2": {"Vzz_1e21_V_per_m2": 7.51, "asymmetry": 0.9}, "F3": {"Vzz_1e21_V_per_m2": 5.41, "asymmetry": 0.47}, "F4": {"Vzz_1e21_V_per_m2": 14.6, "asymmetry": 0.04}, "F5": {"Vzz_1e21_V_per_m2": 14.6, "asymmetry": 0.14}, "F6": {"Vzz_1e21_V_per_m2": 11.2, "asymmetry": 0.09}, "F7": {"Vzz_1e21_V_per_m2": 10.3, "asymmetry": 0.07}, "F8": {"Vzz_1e21_V_per_m2": 8.55, "asymmetry": 0.38}, "F9": {"Vzz_1e21_V_per_m2": 7.51, "asymmetry": 0.89}, "F10": {"Vzz_1e21_V_per_m2": 7.71, "asymmetry": 0.72}, "F11": {"Vzz_1e21_V_per_m2": 7.78, "asymmetry": 0.72}, "F12": {"Vzz_1e21_V_per_m2": 8.53, "asymmetry": 0.38}, "F13": {"Vzz_1e21_V_per_m2": 7.47, "asymmetry": 0.9}, "F14": {"Vzz_1e21_V_per_m2": 11.5, "asymmetry": 0.39}, "F15": {"Vzz_1e21_V_per_m2": 14.5, "asymmetry": 0.03}, "F16": {"Vzz_1e21_V_per_m2": 14.5, "asymmetry": 0.13}, "F17": {"Vzz_1e21_V_per_m2": 8.84, "asymmetry": 0.45}, "F18": {"Vzz_1e21_V_per_m2": 7.5, "asymmetry": 0.9}, "F19": {"Vzz_1e21_V_per_m2": 5.42, "asymmetry": 0.45}}}, "ground_state": {"method": "r²SCAN+U+rVV10", "program": "dft", "energy_above_hull_meV_per_atom": 19, "magnetic_order": "antiferromagnetic"}, "notes_on_the_results": {"notes": ["By Löwdin's projections, V3's d orbitals hold 3.01 electrons, and dxy + dx²−y² − (dxz + dyz)/2 − dz² is +0.28, with z along the axis of Vzz; V4's d orbitals hold 3.04 electrons, and dxy + dx²−y² − (dxz + dyz)/2 − dz² is +0.32, with z along the axis of Vzz; V6's d orbitals hold 3.04 electrons, and dxy + dx²−y² − (dxz + dyz)/2 − dz² is +0.32, with z along the axis of Vzz. These counts move charge from anions to cations, so they compare only between sites with like neighbours, and to about 0.03 electron. A positive imbalance makes Vzz more positive, but uneven p orbitals, which aren't counted, often outweigh it.", "Where the asymmetry is near 1, Vzz's sign and axis say little.", "The remaining notes are on the crystal's structure and ground state.", "The crystal's relaxation moved far from the starting structure.", "The electrons with a U may settle in several states, and this is the lowest that a search found in this cell."]}, "run_times": {"this_property": ["r²SCAN+U+rVV10 single point with electric field gradients (60 atoms, 75 k-points, spin-polarised): 9.8 min on 16 vCPUs (Intel Xeon).", "r²SCAN+U+rVV10 single point (60 atoms, 75 k-points, spin-polarised): 6.7 min on 16 vCPUs (Intel Xeon).", "Together these used 4.4 vCPU-hours."]}}